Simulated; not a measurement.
{"formula": "Cd2GeSiP4", "space_group": "I-4", "property": "Seebeck coefficient against doping and temperature", "of": {"carriers": "holes"}, "method": {"name": "Boltzmann equation at a constant relaxation time, on r²SCAN's bands with spin–orbit coupling", "program": "The DFT code and BoltzTraP2 26.3.1"}, "notes": ["BoltzTraP2 interpolated the bands from 397 k-points that symmetry leaves distinct, and misses further points near the edges by about 1 meV.", "Each mass is that of one parabolic band with as many holes and the same conductivity or Seebeck coefficient.", "The values without an axis are for grains of all orientations side by side.", "While one sign of carrier conducts, the coefficient depends on how the relaxation time changes with energy, and not on its length. The second set of values has scattering in proportion to the density of states, which in doped crystals missed measurements by more, nearly always falling short, and sometimes had the wrong sign.", "Doping only moves the Fermi level in the static crystal's bands, which is crude at 10²¹ per cm³. Phonon drag and polarons are left out, and whether the crystal can be so doped or so heated isn't calculated.", "The remaining notes are on the crystal's structure and ground state.", "The gap in r²SCAN is typically 20 to 30% too narrow, by our tests."], "caution": "Some of these results are doubtful; see the notes after them.", "structure": {"cell": {"a": 5.728, "c": 10.65}, "sites": [["Cd", "2a", 0, 0, 0], ["Cd", "2c", 0, 0.5, 0.25], ["Ge", "2b", 0, 0, 0.5], ["Si", "2d", 0, 0.5, 0.75], ["P", "8g", 0.2101, 0.2561, 0.628]], "relaxed_in": "r²SCAN", "starting_structure": "a calculated one from the Open Quantum Materials Database"}, "values": {"net_doping_per_cm3": [1e+18, 1e+19, 1e+20, 1e+21], "seebeck_coefficient_microvolt_per_K": {"300 K": [429, 254, 144, 68], "600 K": [619, 425, 252, 119], "900 K": [709, 512, 321, 155]}, "seebeck_coefficient_with_scattering_by_density_of_states_microvolt_per_K": {"300 K": [304, 127, 39, 0], "600 K": [454, 261, 104, 24], "900 K": [554, 357, 176, 53]}, "seebeck_coefficient_by_axis_microvolt_per_K": {"a": {"300 K": [455, 276, 149, 70], "600 K": [630, 435, 256, 121], "900 K": [714, 517, 325, 157]}, "c": {"300 K": [398, 226, 136, 66], "600 K": [601, 408, 244, 116], "900 K": [700, 503, 315, 152]}}, "conductivity_over_relaxation_time_1e18_per_ohm_m_s": {"300 K": [0.062, 0.59, 5.1, 39], "600 K": [0.047, 0.47, 4.4, 35], "900 K": [0.037, 0.37, 3.6, 30]}, "conductivity_over_relaxation_time_by_axis_1e18_per_ohm_m_s": {"a": {"300 K": [0.05, 0.5, 4.9, 38], "600 K": [0.044, 0.44, 4.3, 34], "900 K": [0.036, 0.36, 3.5, 29]}, "c": {"300 K": [0.087, 0.77, 5.4, 41], "600 K": [0.054, 0.53, 4.7, 36], "900 K": [0.04, 0.4, 3.8, 31]}}, "undoped_seebeck_coefficient_microvolt_per_K": {"900 K": -186}, "undoped_seebeck_coefficient_with_scattering_by_density_of_states_microvolt_per_K": {"900 K": -225}, "undoped_seebeck_coefficient_by_axis_microvolt_per_K": {"a": {"900 K": -184}, "c": {"900 K": -190}}, "undoped_conductivity_over_relaxation_time_1e18_per_ohm_m_s": {"900 K": 0.00041}, "undoped_conductivity_over_relaxation_time_by_axis_1e18_per_ohm_m_s": {"a": {"900 K": 0.0004}, "c": {"900 K": 0.00044}}, "undoped_carriers_of_each_sign_per_cm3": {"900 K": 4500000000000000.0}, "fermi_level_below_the_valence_band_top_eV": {"300 K": [-0.05, 0.01, 0.11, 0.26], "600 K": [-0.2, -0.08, 0.05, 0.23], "900 K": [-0.39, -0.21, -0.02, 0.19]}, "conductivity_mass_in_electron_masses": {"300 K": [0.45, 0.48, 0.56, 0.72], "600 K": [0.59, 0.6, 0.64, 0.81], "900 K": [0.75, 0.76, 0.78, 0.94]}, "seebeck_mass_in_electron_masses": {"300 K": [0.61, 0.7, 1.2, 2.3], "600 K": [1.3, 1.4, 1.6, 2.2], "900 K": [1.8, 1.8, 1.9, 2.1]}, "highest_power_factor_over_relaxation_time_1e10_W_per_m_K2_s": {"300 K": 18, "600 K": 49, "900 K": 72}, "doping_at_that_power_factor_per_cm3": {"300 K": 1e+21, "600 K": 9e+20, "900 K": 1e+21}, "seebeck_coefficient_at_that_power_factor_microvolt_per_K": {"300 K": 68, "600 K": 123, "900 K": 158}, "with_a_coefficient_of_at_least_100_microvolt_per_K": {"highest_power_factor_over_relaxation_time_1e10_W_per_m_K2_s": {"300 K": 15}, "doping_at_that_power_factor_per_cm3": {"300 K": 3e+20}, "seebeck_coefficient_at_that_power_factor_microvolt_per_K": {"300 K": 101}}, "gap_of_these_bands_eV": 1.61}, "ground_state": {"method": "r²SCAN", "program": "dft", "energy_above_hull_meV_per_atom": 0, "magnetic_order": "none"}, "notes_on_the_results": {"notes": ["The bands have a gap of 1.61 eV, against a gap of 1.62 eV without spin–orbit coupling.", "Within 0.3 eV of their top, the valence bands have maxima at Γ (one valley), at Γ (one valley, 0.21 eV lower), at Γ (one valley, 0.26 eV lower), at a point near k = (0.01, 0.6, 0) (4 valleys, with one spin, 0.27 eV lower) and further off at other points. Here k is in the reciprocal axes of the conventional cell. Valleys with a barrier of under 15 meV between them count as one. Where the coupling parts the spins, a valley that is named for a point may lie beside it.", "The undoped values hang on the gap, and the coefficient above all on the assumption that electrons and holes have the same relaxation time. At 900 K they hold only for a perfect crystal, since a real one's defects can outnumber so few carriers. At 300 and 600 K the gap is too wide for the sums to give them.", "The highest power factor is sought among the dopings of 10¹⁷ to 10²¹ per cm³ that give the coefficient the carriers' own sign, and leave the Fermi level within 0.5 eV of the gap. At 300 K it is still rising at one of those limits. At 300 K its coefficient is under 100 μV/K in size, so the carriers' own conduction of heat would leave a poor thermoelectric."], "on_the_method": {"known_error": "In our only tests with gaps over 1 eV in r²SCAN, on three oxides and TiCoSb, whose gaps reach 2.2 eV, it fell short of all 14 measured coefficients, typically by a third."}}, "run_times": {"this_property": ["r²SCAN+SOC single point with band energies, 4 runs (8 atoms, 4×4×4 k-mesh): from 12 s (bands at 16 k-points) to 44 s (bands at 211 k-points) on 16 vCPUs (AMD EPYC), summing to 1.7 min.", "BoltzTraP2, band interpolation and Boltzmann transport (8 atoms, 16 bands, 397 irreducible k-points): 21 s on 4 vCPUs (AMD EPYC).", "BoltzTraP2, band interpolation and search for valleys (8 atoms, 16 bands, 397 irreducible k-points): 16 s on 4 vCPUs (AMD EPYC).", "Together these used 30 vCPU-minutes."]}}